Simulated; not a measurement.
{"series": "Wet etching of SiF₃–OSi(OSiH₃)₃, with 3 further water molecules", "what_changes": "the etchant", "about": "These values are gathered from the members' own records, and the series may have further members that aren't given here. A pair of members is compared in the methods that have both. The methods disagree on it if two put it in opposite orders, each by more than any stated margin, and it's otherwise too close to tell if one is within that margin. Signs are counted likewise. A percentage is null where the mean size is within the margin. Agreement between methods doesn't show that they're right.", "quantities": [{"quantity": "the free-energy barrier at 25 °C, in kJ/mol, as the largest rise from the separate reactants, their complex or an intermediate", "methods_and_checks": ["Each cluster is a free molecule, whose name gives the bond that breaks after a dash, or as atoms 1 and 2 of its SMILES, and one step's rate isn't a film's etch rate. The functionals' values are def2-TZVPD single points by PySCF 2.15.1, in SMD water unless another continuum is named, on B3LYP-D4's structures, which a learned potential proposed, and with B3LYP-D4's vibrations. Any CCSD(T) is Psi4 1.11's DLPNO, with MP2's correction to the basis limit and ωB97M-V's solvation. The separate reactants are the cluster alone, and the etchant with its waters, each at 1 mol/L but for water, which is pure. Every method's barrier is along the path whose top is the lowest found by ωB97M-V, though it may start from a minimum beside that path, and every method's highest free energy is on that same path, which needn't be the lowest by the other methods. These calculations missed their check against measurements. ωB97M-V's barriers are 13 kJ/mol (17%) off on average for molecules in water, and order 49 of 53 clearly different pairs rightly, but its differences are about as far off as the measured ones are large. Against films' etch rates it's 27 kJ/mol (30%) off for Si, Ge and their compounds, and 44 (54%) too low for metals' oxides. It orders only 24 of 35 clear pairs of films rightly, and wrongly makes nitride faster than silica in dilute HF, and Ge slower than Si in H₂O₂.", {"for": ["OH⁻", "H₃O⁺ (hydrolysis)", "water, helped by H₃PO₄"], "about": "Water's own path also runs in such a bath, so a barrier above water's doesn't mean that this etchant slows the step."}, {"for": ["H₃O⁺ (hydrolysis)"], "about": "H₃O⁺ has to stay beside the bond, and one of its own few waters attacks, so its barrier is probably higher than in a bath. "}, {"for": ["HF with H₃O⁺"], "about": "The etchant's parts start together, and the cost of bringing them together from a dilute bath is left out."}], "members": [{"member": "water", "note": "Associative.", "ωB97M-V": 33.7, "PBE0-D3(BJ)": 38.2, "r²SCAN-D4": 36.5, "LC-ωPBE-D3(BJ)": 38.9, "ωB97M-V in C-PCM": 42.8}, {"member": "OH⁻", "note": "Associative. Its record lists a doubt.", "ωB97M-V": 69.3, "PBE0-D3(BJ)": 68.7, "r²SCAN-D4": 56.6, "LC-ωPBE-D3(BJ)": 66.6, "ωB97M-V in C-PCM": 75.4}, {"member": "H₃O⁺ (hydrolysis)", "note": "Associative.", "PBE0-D3(BJ)": 67.9, "r²SCAN-D4": 63.7, "ωB97M-V in C-PCM": 88.8}, {"member": "HF", "note": "Associative.", "ωB97M-V": 31.9, "PBE0-D3(BJ)": 34.8, "r²SCAN-D4": 32.1, "LC-ωPBE-D3(BJ)": 34.4, "ωB97M-V in C-PCM": 39.7}, {"member": "F⁻", "note": "Associative.", "ωB97M-V": 40.1, "PBE0-D3(BJ)": 39.5, "r²SCAN-D4": 32.0, "LC-ωPBE-D3(BJ)": 41.6, "ωB97M-V in C-PCM": 43.1}, {"member": "HF₂⁻", "note": "Associative. Its record lists a doubt.", "ωB97M-V": 33.9, "PBE0-D3(BJ)": 39.5, "r²SCAN-D4": 27.2, "LC-ωPBE-D3(BJ)": 40.4, "ωB97M-V in C-PCM": 36.3}, {"member": "HF with H₃O⁺", "note": "Associative. Its zero leaves out the coming together of HF and H₃O⁺ from a dilute bath, whose free energy is +21 kJ/mol by ωB97M-V at 1 mol/L, from three waters round each.", "ωB97M-V": 46.9, "r²SCAN-D4": 49.9, "LC-ωPBE-D3(BJ)": 52.1}, {"member": "H₃PO₄", "note": "Associative. Its record lists a doubt.", "ωB97M-V": 46.7, "PBE0-D3(BJ)": 48.6, "r²SCAN-D4": 43.1, "LC-ωPBE-D3(BJ)": 47.4, "ωB97M-V in C-PCM": 52.0}, {"member": "water, helped by H₃PO₄", "note": "Associative. Its record lists a doubt.", "ωB97M-V": 31.2, "PBE0-D3(BJ)": 34.2, "r²SCAN-D4": 33.6, "LC-ωPBE-D3(BJ)": 34.0, "ωB97M-V in C-PCM": 39.8}]}, {"quantity": "the path's highest free energy above the separate reactants at 25 °C, in kJ/mol", "methods_and_checks": ["Each cluster is a free molecule, whose name gives the bond that breaks after a dash, or as atoms 1 and 2 of its SMILES, and one step's rate isn't a film's etch rate. The functionals' values are def2-TZVPD single points by PySCF 2.15.1, in SMD water unless another continuum is named, on B3LYP-D4's structures, which a learned potential proposed, and with B3LYP-D4's vibrations. Any CCSD(T) is Psi4 1.11's DLPNO, with MP2's correction to the basis limit and ωB97M-V's solvation. The separate reactants are the cluster alone, and the etchant with its waters, each at 1 mol/L but for water, which is pure. Every method's barrier is along the path whose top is the lowest found by ωB97M-V, though it may start from a minimum beside that path, and every method's highest free energy is on that same path, which needn't be the lowest by the other methods. These calculations missed their check against measurements. ωB97M-V's barriers are 13 kJ/mol (17%) off on average for molecules in water, and order 49 of 53 clearly different pairs rightly, but its differences are about as far off as the measured ones are large. Against films' etch rates it's 27 kJ/mol (30%) off for Si, Ge and their compounds, and 44 (54%) too low for metals' oxides. It orders only 24 of 35 clear pairs of films rightly, and wrongly makes nitride faster than silica in dilute HF, and Ge slower than Si in H₂O₂.", {"for": ["OH⁻", "H₃O⁺ (hydrolysis)", "water, helped by H₃PO₄"], "about": "Water's own path also runs in such a bath, so a barrier above water's doesn't mean that this etchant slows the step."}, {"for": ["H₃O⁺ (hydrolysis)"], "about": "H₃O⁺ has to stay beside the bond, and one of its own few waters attacks, so its barrier is probably higher than in a bath. "}, {"for": ["HF with H₃O⁺"], "about": "The etchant's parts start together, and the cost of bringing them together from a dilute bath is left out."}], "members": [{"member": "water", "ωB97M-V": 28.6, "PBE0-D3(BJ)": 33.7, "r²SCAN-D4": 25.7, "LC-ωPBE-D3(BJ)": 31.9, "ωB97M-V in C-PCM": 42.8}, {"member": "OH⁻", "ωB97M-V": 34.7, "PBE0-D3(BJ)": 37.7, "r²SCAN-D4": 31.5, "LC-ωPBE-D3(BJ)": 38.6, "ωB97M-V in C-PCM": 41.0}, {"member": "H₃O⁺ (hydrolysis)", "PBE0-D3(BJ)": 67.9, "r²SCAN-D4": 63.7, "ωB97M-V in C-PCM": 88.8}, {"member": "HF", "ωB97M-V": 30.4, "PBE0-D3(BJ)": 34.0, "r²SCAN-D4": 26.0, "LC-ωPBE-D3(BJ)": 33.3, "ωB97M-V in C-PCM": 39.7}, {"member": "F⁻", "ωB97M-V": 28.9, "PBE0-D3(BJ)": 39.5, "r²SCAN-D4": 25.7, "LC-ωPBE-D3(BJ)": 41.6, "ωB97M-V in C-PCM": 33.6}, {"member": "HF₂⁻", "ωB97M-V": 33.9, "PBE0-D3(BJ)": 39.5, "r²SCAN-D4": 27.2, "LC-ωPBE-D3(BJ)": 40.4, "ωB97M-V in C-PCM": 36.3}, {"member": "HF with H₃O⁺", "ωB97M-V": 46.9, "r²SCAN-D4": 49.9, "LC-ωPBE-D3(BJ)": 52.1}, {"member": "H₃PO₄", "ωB97M-V": 46.7, "PBE0-D3(BJ)": 48.6, "r²SCAN-D4": 43.0, "LC-ωPBE-D3(BJ)": 47.4, "ωB97M-V in C-PCM": 52.0}, {"member": "water, helped by H₃PO₄", "ωB97M-V": 31.2, "PBE0-D3(BJ)": 34.2, "r²SCAN-D4": 27.9, "LC-ωPBE-D3(BJ)": 30.2, "ωB97M-V in C-PCM": 39.8}]}, {"quantity": "the free energy of the whole reaction with the neutral reagent, between separate molecules with no explicit water at 25 °C, in kJ/mol", "methods_and_checks": ["Each cluster is a free molecule, whose name gives the bond that breaks after a dash, or as atoms 1 and 2 of its SMILES, and one step's rate isn't a film's etch rate. The functionals' values are def2-TZVPD single points by PySCF 2.15.1, in SMD water unless another continuum is named, on B3LYP-D4's structures, which a learned potential proposed, and with B3LYP-D4's vibrations. Any CCSD(T) is Psi4 1.11's DLPNO, with MP2's correction to the basis limit and ωB97M-V's solvation. The separate reactants are the cluster alone, and the etchant with its waters, each at 1 mol/L but for water, which is pure.", "Against eight measured equilibria, ωB97M-V's net reactions are 28 kJ/mol (109%) too favourable for the four in which HF replaces a borate's OH, and 6 (47%) off on average for the rest.", {"for": ["HF"], "about": "Against the NBS tables (Wagman et al., J. Phys. Chem. Ref. Data 11, Suppl. 2, 1982), ωB97M-V in SMD hydrates a lone HF 14 kJ/mol (43%) too weakly, and a water 4 kJ/mol (16%) too strongly, which by itself makes the side with HF too high."}], "members": [{"member": "water", "ωB97M-V": -4.7, "PBE0-D3(BJ)": -3.5, "r²SCAN-D4": -4.8, "LC-ωPBE-D3(BJ)": -1.3, "CCSD(T)": -3.1, "ωB97M-V in C-PCM": -4.5}, {"member": "HF", "ωB97M-V": -16.5, "PBE0-D3(BJ)": -14.3, "r²SCAN-D4": -19.6, "LC-ωPBE-D3(BJ)": -10.8, "CCSD(T)": -17.5, "ωB97M-V in C-PCM": -13.8}, {"member": "H₃PO₄", "ωB97M-V": 19.7, "PBE0-D3(BJ)": 20.4, "r²SCAN-D4": 20.1, "LC-ωPBE-D3(BJ)": 21.7, "CCSD(T)": 19.5, "ωB97M-V in C-PCM": 20.7}], "agreement": {"margin": 4.0, "all methods": {"on_each_member's_sign": {"agree": 2, "disagree": 0, "too_close_to_tell": 1}, "on_each_pair's_order": {"agree": 3, "disagree": 0}}, "PBE0-D3(BJ) against ωB97M-V": {"on_each_member's_sign": {"agree": 2, "disagree": 0, "too_close_to_tell": 1}, "on_each_pair's_order": {"agree": 3, "disagree": 0}, "mean_difference": 1.37, "mean_absolute_difference_as_percent_of_the_mean_size": 10.0, "mean_absolute_difference_in_changes_between_members_as_percent_of_their_mean_size": 4.1}, "r²SCAN-D4 against ωB97M-V": {"on_each_member's_sign": {"agree": 3, "disagree": 0}, "on_each_pair's_order": {"agree": 3, "disagree": 0}, "mean_difference": -0.933, "mean_absolute_difference_as_percent_of_the_mean_size": 8.8, "mean_absolute_difference_in_changes_between_members_as_percent_of_their_mean_size": 9.7}, "LC-ωPBE-D3(BJ) against ωB97M-V": {"on_each_member's_sign": {"agree": 2, "disagree": 0, "too_close_to_tell": 1}, "on_each_pair's_order": {"agree": 3, "disagree": 0}, "mean_difference": 3.7, "mean_absolute_difference_as_percent_of_the_mean_size": 27.1, "mean_absolute_difference_in_changes_between_members_as_percent_of_their_mean_size": 10.2}, "CCSD(T) against ωB97M-V": {"on_each_member's_sign": {"agree": 2, "disagree": 0, "too_close_to_tell": 1}, "on_each_pair's_order": {"agree": 3, "disagree": 0}, "mean_difference": 0.133, "mean_absolute_difference_as_percent_of_the_mean_size": 6.8, "mean_absolute_difference_in_changes_between_members_as_percent_of_their_mean_size": 7.2}, "ωB97M-V in C-PCM against ωB97M-V": {"on_each_member's_sign": {"agree": 3, "disagree": 0}, "on_each_pair's_order": {"agree": 3, "disagree": 0}, "mean_difference": 1.3, "mean_absolute_difference_as_percent_of_the_mean_size": 9.5, "mean_absolute_difference_in_changes_between_members_as_percent_of_their_mean_size": 6.9}}}]}